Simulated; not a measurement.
{"formula": "Nb3Mn", "space_group": "Fm-3m", "property": "Bader charges", "method": {"name": "r²SCAN, with Bader's analysis of the density", "program": "our DFT code", "known_error": "In our tests on over 100 crystals, our DFT code's and VASP's mean charges of an element differed by 0.01 e in the median, and by about 0.3 e at most, in perchlorates, where our DFT code's match a calculation with all the electrons."}, "notes": ["Sites are numbered by element in the order of the structure's list, and are given only where an element's atoms differ by 0.05 e or more.", "A Bader charge is not an oxidation state: in a salt it's usually smaller, and in an alloy it also counts how the atoms share the space.", "Our own script averages the atoms' charges, and gives any maximum of the density on a bond between two like atoms of a non-metal or metalloid to those atoms.", "Electrons between the atoms, as in an electride, count as an atom's unless the density has a maximum there.", "The remaining notes are on the crystal's structure and ground state.", "r²SCAN can give a metal moments that are too large, or that the real one lacks, and can choose the wrong order."], "caution": "The crystal's structure or ground state is in some doubt; see the notes after the results.", "structure": {"cell": {"a": 6.442}, "sites": [["Nb", "4a", 0, 0, 0], ["Nb", "8c", 0.25, 0.25, 0.25], ["Mn", "4b", 0.5, 0.5, 0.5]], "relaxed_in": "r²SCAN", "starting_structure": "a calculated one from the Alexandria database"}, "values": {"mean_charges_e": {"Nb": 0.12, "Mn": -0.37}, "charges_of_unlike_sites_e": {"Nb1": -0.11, "Nb2": 0.24}, "mean_basin_volumes_Å3": {"Nb": 17.3, "Mn": 15.1}}, "ground_state": {"method": "r²SCAN", "program": "our DFT code", "energy_above_hull_meV_per_atom": 82, "magnetic_order": "antiferromagnetic"}, "notes_on_the_results": {"notes": ["The remaining notes are on the crystal's structure and ground state.", "In its magnetic order, a distortion strains the crystal by up to 1.2%, which is averaged out in the structure that is given."]}, "run_times": {"this_property": ["Our DFT code, r²SCAN single point with Bader charges (8 atoms, 640 k-points, spin-polarised): 70 s on 4 vCPUs (Intel Xeon)."]}}